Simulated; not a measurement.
{"formula": "Y3CoO6", "space_group": "Cmc2_1", "property": "electronic permittivity and Born charges", "method": {"name": "HSE06 perturbation theory, with the ions held, on the structure from r²SCAN+U (U = 2.3 eV on Co), in its magnetic order", "program": "dft", "known_error": "In our tests of HSE06 on 15 magnetic insulators, beside four in which it gave no value or didn't finish, the electronic permittivity was typically 6% from the measured one, and no crystal's mean error was much over 10%, except in two compounds of Eu, whose values were 20 and 51% too high."}, "notes": ["The indices and the reflectance, at normal incidence, hold well below the gap and above the vibrations, and the polarisability is by Clausius and Mossotti's relation. A single permittivity is a mean over directions, and the single index and the reflectance follow from the mean electronic permittivity. The principal indices are listed lowest first, and the birefringence is their spread.", "Tensors have x along a and y in the plane of a and b, and a Born tensor is that of the atom at its site's listed position, with a row for each direction of the field. An element's sites are numbered in the structure's order.", "The structure's stability wasn't tested in HSE06.", "The remaining notes are on the crystal's structure and ground state.", "In our tests on oxides, the gap in r²SCAN with a U missed measured ones by 0.5 eV on average, and was about as often too wide as too narrow.", "r²SCAN+U can choose the wrong magnetic order, or give one to a crystal that really has none."], "values": {"electronic_permittivity": 4.09, "refractive_index": 2.02, "principal_refractive_indices": [1.97, 2.012, 2.084], "birefringence": 0.115, "reflectance_below_the_gap": 0.114, "electronic_polarisability_Å3_per_formula_unit": 16.1, "electronic_permittivity_tensor": [[3.88, 0, 0], [0, 4.05, 0], [0, 0, 4.34]], "born_charges_e": [{"site": "Y1", "mean": 3.73, "tensor": [[3.46, 0, 0], [0, 3.81, -0.25], [0, 0, 3.92]]}, {"site": "Y2", "mean": 3.83, "tensor": [[3.88, 0.34, 0.41], [0.11, 3.7, 0.04], [0.06, -0.2, 3.91]]}, {"site": "Co", "mean": 2.83, "tensor": [[2.14, 0, 0], [0, 2.76, 0.13], [0, 0.25, 3.59]]}, {"site": "O1", "mean": -2.49, "tensor": [[-1.95, 0, 0], [0, -1.97, -0.21], [0, -0.09, -3.54]]}, {"site": "O2", "mean": -2.21, "tensor": [[-1.87, 0, 0], [0, -2.66, -0.3], [0, -0.3, -2.09]]}, {"site": "O3", "mean": -2.3, "tensor": [[-2.28, 0.37, 0], [0.47, -2.43, -0.09], [-0.02, -0.09, -2.21]]}, {"site": "O4", "mean": -2.46, "tensor": [[-2.49, -0.14, -0.2], [-0.09, -2.24, -0.13], [-0.08, -0.2, -2.64]]}]}, "structure": {"cell": {"a": 8.851, "b": 11.069, "c": 5.413}, "sites": [["Y", "4a", 0, 0.1025, 0], ["Y", "8b", 0.1964, 0.3918, 0.0504], ["Co", "4a", 0, 0.3142, 0.579], ["O", "4a", 0, 0.2841, 0.2483], ["O", "4a", 0, 0.4589, 0.7486], ["O", "8b", 0.1567, 0.2368, 0.766], ["O", "8b", 0.1606, 0.017, 0.2767]], "relaxed_in": "r²SCAN+U (U = 2.3 eV on Co)", "starting_structure": "a calculated one from the Alexandria database"}, "ground_state": {"method": "r²SCAN+U", "program": "dft", "energy_above_hull_meV_per_atom": 33, "magnetic_order": "ferromagnetic"}, "run_times": {"this_property": ["HSE06 single point (20 atoms, 16 k-points, spin-polarised): 3.5 min on 16 vCPUs (Intel Xeon).", "HSE06 DFPT permittivity and Born charges with their ground state (20 atoms, 16 k-points, further k-points of its own for the field's response, spin-polarised): 7.2 min on 32 vCPUs (Intel Xeon).", "Together these used 4.8 vCPU-hours."]}}